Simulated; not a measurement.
{"material": "amorphous Sn₄₁Zn₃₄Ga₂₅ oxide", "family": "amorphous oxide semiconductors", "design": {"base": "Sn", "second": "Zn", "second_percent": 34, "third": "Ga", "third_percent": 25, "fourth": null, "fourth_percent": 0}, "nominal_atomic_percent": {"Ga": 9.86, "O": 60.55, "Sn": 16.17, "Zn": 13.41}, "method": "One cell of this glass, which learned potentials quenched from the melt and DFT then relaxed. One cell's values scatter about the glass's. Springs kept the hot anions from pairing. So fast a quench leaves more disorder than a real glass has, and the composition may really crystallise or unmix. VASP then calculated the cells in r²SCAN+rVV10 at one k-point, without spin. A cell counts as relaxed if no force is over 0.15 eV/Å. A learned potential proposes how the ions follow a strain or a field, and directions in which it slides are pinned. That can leave one cell's modulus a fifth too high. The moduli are Voigt's averages, an upper bound. Neighbours are counted within 1.32 times the cation's usual distance to its three nearest anions, and their means are over the cations. The mean bond length averages each kind of bond's median. The formation energy is from the elements' crystals and molecules, whose runs had their own cutoff and k-meshes, with no correction. The electrons' responses are plain r²SCAN's. ε∞ is from our DFT code, by perturbation theory on a 3×3×3 mesh, with the cells as VASP had relaxed them. The ions' part of κ is VASP's, with Born charges from a finite field at one k-point. The spectrum is VASP's, of independent electrons on a 3×3×3 mesh, with the empty bands raised by HSE06's shift. Tauc's line is fitted where α is 30,000 to 200,000 per cm, and no gap is given where it ends well below the cells' lowest transitions. The index is at 633 nm, from our DFT code's ε∞, with that spectrum's dispersion.", "check_against_measurements": {"summary": "Against measurements on dense films and bulk glasses of oxides and oxynitrides, this method's mean error, and its root-mean-square error in a change, were: density 1% low and 5% (45 cases); Young's modulus 18% low and 21% (29 cases); index 1% high and 3% (34 cases); dielectric constant κ 3% low and 37% (76 cases); Tauc gap 13% low and 23% (31 cases, and 1 with no value). Over amorphous materials of all sorts, they were 1% high and 2% for 50 bond lengths, and 1% high and 13% for 53 coordination numbers. No formation energy or thermal conductivity was compared. Those cases had ε∞ from VASP's finite field at one k-point, so the index and κ with our DFT code's ε∞ haven't been compared with measurements.", "properties": {"density": {"bar": "met", "least_change_taken_as_resolved": "12%"}, "Young's modulus": {"bar": "missed, with an error in a change of 21% (23% among films), against a bar of 11% and 64% for predicting no change", "least_change_taken_as_resolved": "26%"}, "refractive index": {"bar": "missed, with an error in a change of 4.1% among films, against a bar of 3.5% and 19% for predicting no change", "least_change_taken_as_resolved": "7%"}, "dielectric constant κ": {"bar": "missed, with an error in a change of 37% (45% among films), against a bar of 15% and 90% for predicting no change", "least_change_taken_as_resolved": "57%"}, "mean bond length": {"bar": "missed, with an error in a change of 2.7% among films, against a bar of 2% and 22% for predicting no change", "least_change_taken_as_resolved": "4%"}, "mean coordination number": {"bar": "missed, with an error in a change of 13% (15% among films), against a bar of 10% and 69% for predicting no change", "least_change_taken_as_resolved": "17%"}}}, "atoms_in_the_cell": {"Ga": 10, "O": 60, "Sn": 16, "Zn": 13}, "density_g_per_cm3": 6.017, "youngs_modulus_gpa": 111.77, "mean_coordination": 5.103, "mean_bond_length_angstrom": 2.005, "formation_energy_ev_per_atom": -1.777, "static_dielectric_constant": 13.81, "refractive_index": 2.06, "bulk_modulus_gpa": 111.204, "shear_modulus_gpa": 41.94, "electronic_dielectric_constant": 4.063, "hse06_gap_between_levels_at_gamma_ev": 2.586, "failures": [], "structure_from_the_learned_potential": {"cubic_cell_side_angstrom": 10.68, "positions_angstrom": {"Ga": [[3.091, 10.191, 2.074], [1.844, 6.194, 1.273], [9.666, 9.42, 5.504], [9.312, 5.684, 1.619], [3.581, 2.614, 9.998], [6.399, 4.698, 0.616], [2.764, 9.011, 10.119], [9.677, 3.717, 7.724], [8.943, 5.891, 9.028], [3.877, 2.649, 2.289]], "O": [[2.69, 3.319, 0.96], [6.518, 4.66, 4.223], [1.955, 10.125, 0.646], [5.632, 8.671, 7.76], [8.624, 2.228, 3.596], [5.991, 6.995, 2.622], [9.21, 6.699, 0.039], [8.464, 2.279, 8.273], [0.32, 4.955, 1.644], [5.988, 3.178, 6.547], [4.346, 9.892, 9.776], [10.388, 1.911, 0.553], [8.175, 7.54, 8.593], [0.835, 2.736, 4.037], [3.044, 3.522, 6.46], [10.408, 8.239, 6.856], [2.885, 1.121, 2.903], [7.705, 4.752, 8.116], [8.085, 6.856, 5.651], [1.91, 5.496, 10.261], [1.397, 0.352, 8.522], [0.333, 8.374, 4.425], [10.407, 5.646, 7.818], [4.905, 9.762, 1.752], [0.371, 10.665, 5.848], [1.439, 8.313, 9.07], [9.82, 4.115, 9.72], [3.597, 6.669, 5.062], [8.2, 9.986, 6.467], [5.357, 3.948, 1.939], [5.564, 5.882, 6.82], [1.105, 7.693, 2.037], [3.662, 3.637, 3.963], [3.851, 1.597, 8.282], [5.441, 1.821, 3.604], [0.959, 5.803, 4.811], [2.952, 9.269, 3.727], [8.937, 7.036, 2.785], [9.547, 10.198, 9.202], [0.089, 0.043, 2.959], [8.56, 9.296, 3.908], [9.03, 4.275, 5.941], [1.867, 2.957, 9.249], [3.041, 6.071, 2.635], [2.717, 1.146, 5.702], [5.21, 0.467, 6.005], [5.774, 6.228, 10.56], [5.811, 8.396, 5.094], [6.336, 0.83, 8.969], [7.953, 4.461, 1.682], [3.511, 7.547, 0.331], [3.266, 6.439, 8.009], [9.568, 9.584, 0.99], [6.944, 3.254, 10.336], [4.677, 3.967, 9.2], [7.424, 1.298, 1.354], [4.499, 1.646, 0.634], [3.186, 9.236, 6.866], [0.224, 2.703, 6.827], [6.851, 9.106, 0.177]], "Sn": [[6.947, 3.01, 2.953], [5.389, 7.907, 0.966], [6.478, 2.924, 8.479], [4.468, 2.293, 5.36], [5.941, 0.317, 0.331], [8.711, 8.658, 10.135], [0.837, 3.645, 0.162], [1.958, 2.014, 7.461], [2.047, 7.321, 3.961], [10.173, 8.745, 2.657], [1.198, 9.435, 7.383], [4.775, 10.505, 7.892], [7.326, 7.689, 3.95], [4.423, 7.528, 6.63], [7.172, 4.99, 6.088], [1.366, 0.849, 4.247]], "Zn": [[1.347, 6.394, 8.566], [7.397, 8.338, 7.021], [8.576, 0.464, 7.844], [4.096, 4.729, 7.414], [4.69, 5.409, 3.534], [9.28, 1.037, 2.165], [0.344, 0.198, 10.382], [1.947, 4.187, 4.763], [8.712, 2.539, 10.445], [9.854, 3.019, 4.825], [10.215, 6.409, 5.959], [3.93, 5.882, 9.811], [4.579, 9.843, 4.693]]}}, "structure_relaxed_by_dft": {"cubic_cell_side_angstrom": 10.674, "positions_angstrom": {"Ga": [[3.098, 10.186, 2.074], [1.862, 6.199, 1.259], [9.651, 9.419, 5.499], [9.32, 5.675, 1.631], [3.582, 2.616, 9.994], [6.396, 4.7, 0.605], [2.748, 9.008, 10.115], [9.683, 3.704, 7.727], [8.927, 5.87, 9.032], [3.887, 2.653, 2.291]], "O": [[2.694, 3.319, 0.957], [6.526, 4.677, 4.219], [1.949, 10.13, 0.652], [5.632, 8.662, 7.76], [8.623, 2.244, 3.608], [5.991, 6.993, 2.606], [9.2, 6.692, 0.048], [8.456, 2.286, 8.269], [0.335, 4.947, 1.645], [5.986, 3.18, 6.537], [4.35, 9.875, 9.779], [10.389, 1.909, 0.559], [8.174, 7.528, 8.58], [0.843, 2.737, 4.024], [3.034, 3.516, 6.458], [10.393, 8.224, 6.852], [2.902, 1.124, 2.915], [7.658, 4.756, 8.121], [8.078, 6.854, 5.647], [1.907, 5.487, 10.24], [1.401, 0.355, 8.525], [0.327, 8.369, 4.426], [10.397, 5.629, 7.813], [4.919, 9.757, 1.763], [0.374, 10.657, 5.843], [1.409, 8.308, 9.076], [9.8, 4.101, 9.723], [3.582, 6.681, 5.064], [8.174, 9.985, 6.453], [5.353, 3.956, 1.937], [5.545, 5.884, 6.792], [1.099, 7.688, 2.036], [3.672, 3.638, 3.97], [3.86, 1.595, 8.282], [5.455, 1.818, 3.597], [0.95, 5.796, 4.808], [2.944, 9.265, 3.73], [8.933, 7.028, 2.797], [9.543, 10.184, 9.171], [0.091, 0.042, 2.962], [8.541, 9.3, 3.89], [9.022, 4.28, 5.949], [1.86, 2.957, 9.235], [3.042, 6.064, 2.642], [2.723, 1.143, 5.699], [5.213, 0.467, 6.006], [5.781, 6.239, 10.539], [5.802, 8.388, 5.082], [6.346, 0.818, 8.956], [7.953, 4.451, 1.677], [3.496, 7.538, 0.346], [3.265, 6.444, 8.005], [9.583, 9.569, 0.973], [6.923, 3.236, 10.335], [4.673, 3.973, 9.19], [7.454, 1.29, 1.333], [4.506, 1.634, 0.635], [3.176, 9.233, 6.892], [0.225, 2.688, 6.81], [6.86, 9.096, 0.172]], "Sn": [[6.95, 3.032, 2.963], [5.384, 7.909, 0.954], [6.474, 2.928, 8.47], [4.472, 2.287, 5.356], [5.958, 0.316, 0.332], [8.715, 8.645, 10.117], [0.836, 3.638, 0.16], [1.961, 2.009, 7.455], [2.036, 7.316, 3.956], [10.163, 8.744, 2.654], [1.18, 9.433, 7.387], [4.771, 10.49, 7.89], [7.317, 7.684, 3.943], [4.415, 7.534, 6.63], [7.164, 4.995, 6.093], [1.372, 0.85, 4.242]], "Zn": [[1.34, 6.391, 8.557], [7.395, 8.328, 7.013], [8.523, 0.464, 7.846], [4.087, 4.728, 7.398], [4.693, 5.418, 3.531], [9.29, 1.056, 2.181], [0.329, 0.193, 10.382], [1.953, 4.188, 4.759], [8.691, 2.511, 10.459], [9.866, 3.017, 4.848], [10.189, 6.39, 5.949], [3.934, 5.877, 9.799], [4.592, 9.847, 4.671]]}}, "run_times": ["melt and quench on the learned potential PET-MAD-S 1.6, 6 runs (99 to 104 atoms): 9,112 to 15,511 s each on 4 vCPUs (AMD EPYC).", "r²SCAN response to a field in our DFT code, 4 runs (99 to 104 atoms): 26 to 29 s each on one H100."]}